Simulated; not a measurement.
{"formula": "YCu2ScO2Se2", "space_group": "P4mm", "property": "second-order optical susceptibility", "method": {"name": "r²SCAN perturbation theory to third order, for the electrons at low frequency with the ions held", "program": "The DFT code, with our own scripts for the figures over directions", "known_error": "In our tests on CdTe, ZnGeP₂, GaAs and ZnO, whose gaps in r²SCAN are under 1.5 eV, the largest entries were 1.2, 1.2, 1.35 and 3.2 times those measured with infrared light (ZnO's by Zu et al., arXiv:2304.14532), and a smaller entry was far rougher."}, "notes": ["The response has local fields but no excitons, and keeps r²SCAN's own gap, which is about 1.4 eV on its k-mesh, though a mesh can miss the band edges.", "d is half of χ⁽²⁾, in Voigt's notation with x, y and z along a, b and c. Symmetry, and Kleinman's at low frequency, gives the entries that aren't listed, and all change sign in the inverted crystal.", "A powder's d is Kurtz and Perry's root mean square over orientations, which ignores phase matching. The largest d is a size, without its sign.", "Miller's ratio is the powder's d over the cube of the mean linear susceptibility.", "Copper's filled 3d levels lie too high in r²SCAN, which often makes the gap far too narrow, so the electrons' response may be several times too large.", "The remaining notes are on the crystal's structure and ground state.", "r²SCAN puts Cu's and Ag's filled d levels too high, so such a compound's gap is typically 0.6 to 1.1 eV too narrow, and can close."], "caution": "The crystal's structure or ground state is in some doubt; see the notes after the results.", "structure": {"cell": {"a": 3.777, "c": 8.738}, "sites": [["Y", "1a", 0, 0, 0], ["Cu", "2c", 0.5, 0, 0.3764], ["Sc", "1b", 0.5, 0.5, 0.7583], ["O", "2c", 0.5, 0, 0.8634], ["Se", "1a", 0, 0, 0.5595], ["Se", "1b", 0.5, 0.5, 0.1841]], "relaxed_in": "r²SCAN", "starting_structure": "a calculated one from the Open Quantum Materials Database"}, "values": {"powder_d_pm_per_V": 25.6, "largest_d_with_pump_and_harmonic_polarised_alike_pm_per_V": 30.2, "light_polarised_for_that_d": "at θ = 54° from z, at any φ", "d_pm_per_V": {"d31": -25.9, "d33": -1.84}, "refractive_indices_for_light_polarised": {"across c": 2.861, "along c": 2.671}, "miller_ratio_pm_per_V": 0.08}, "ground_state": {"method": "r²SCAN", "program": "dft", "energy_above_hull_meV_per_atom": 52, "magnetic_order": "none"}, "notes_on_the_results": {"notes": ["The remaining notes are on the crystal's structure and ground state.", "In a separate calculation of its elastic constants at 0 K, a strain lowered the structure's energy, so it came out mechanically unstable. These values are for it undistorted."]}, "run_times": {"this_property": ["r²SCAN DFPT Raman tensors and χ⁽²⁾ with their ground state (8 atoms, 108 k-points, 605-point k-mesh for the density and further k-points of its own for the field's response): 3.5 min on 16 vCPUs (AMD EPYC)."]}}